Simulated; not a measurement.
{"material": "I4₁/amd Mo₂N(001) on Fd-3m LaMg₂(100)", "family": "joints between two conductors", "design": {"substrate": "LaMg2", "film": "Mo2N", "fit": 1}, "method": "One abrupt interface between two stoichiometric slabs in vacuum, at 0 K, with the film strained to the substrate. Indices are on the axes of each space group's standard setting. Each crystal was relaxed beforehand in r²SCAN+rVV10 in VASP. The learned potential PET-MAD ranked its faces and endings, and with D3 chose the arrangement, and but for magnetic metals and some other magnets set the film's thinning and inner displacements and each slab's far face, which DFT holds as they are. r²SCAN+rVV10 in our DFT code (PAW, 480 eV, dipole correction) relaxed up to 6 Å on each side of the interface, and the same atoms of each slab alone, for up to three pairs of endings. The values are those of the pair with the highest work of separation less the cost of its two cuts, which is the potential's less what the bare slabs gain in DFT.", "check_against_measurements": {"summary": "The works were compared with published values for 30 pairs. The 6 pairs of solid elements, whose values rest on estimated surface energies, were 0.27 J/m² off (root mean square), but the 24 of a metal on a carbide, nitride or boride, mostly measured as liquid drops and then raised by 28% (the median by which the solid metals' calculated surface energies exceed their liquids' measured surface tensions), were 1.3 J/m² too high on average, and their differences hardly beat predicting none (1.15 against 1.26 J/m²). The work functions of 41 faces, nearly all of elements, were 0.31 eV off, and 0.11 eV too low on average. Works between other compounds, and the distance, are unchecked. About a fifth of the library was added after this comparison: most of its magnets, ordered alloys and semimetals, every crystal of over 24 atoms, and those with Pr, Nd or a noble gas.", "properties": {"work of separation": {"bar": "missed, with an error in a change of 1.18 J/m², against a bar of 0.45 and 1.44 for predicting no change", "least_change_taken_as_resolved": "1.45 J/m²"}, "contact potential": {"bar": "missed, with an error in a change of 0.41 eV, against a bar of 0.30 and 0.82 for predicting no change", "least_change_taken_as_resolved": "0.45 eV"}}}, "warnings": ["Nothing tests how far the two crystals would react in time, or whether this interface could be grown. Other faces, endings or oxygen contents can give very different values."], "substrate": {"formula": "LaMg2", "space_group": "Fd-3m", "lattice_lengths_A": [8.759, 8.759, 8.759], "face": "(100)", "cells_in_the_ending": 1, "outer_planes_before_relaxing": "Mg₂, La at 1.1 Å, Mg₂ at 2.2 Å", "on_the_relaxed_bare_face": "each element's outermost atom lies at a depth of 0.0 Å for Mg and 1.0 Å for La", "bare_work_function_eV": 3.53}, "film": {"formula": "Mo2N", "space_group": "I4_1/amd", "lattice_lengths_A": [4.255, 4.255, 7.913], "face": "(001)", "cells_in_the_ending": 1, "outer_planes_before_relaxing": "Mo₂N, Mo₂N at 2.1 Å", "on_the_relaxed_bare_face": "each element's outermost atom lies at a depth of 0.0 Å for N and 0.2 Å for Mo", "note": "The lattice lengths are the unstrained crystal's, and the bare levels the strained film's.", "bare_work_function_eV": 3.67}, "fit": "2 cells of Mo₂N(001) on 1 of LaMg₂(100), with [1-10] along [011], in 38.4 Å² and 54 atoms; the film is strained by +2.9% and +2.9% in the plane and −2.6% along its normal", "values": {"work_of_separation_J_per_m2": 2.68, "shortest_distance_across_A": 2.06, "contact_potential_eV": 0.14}, "standard_errors": {"work_of_separation_J_per_m2": 0.02, "contact_potential_eV": 0.29, "shortest_distance_across_A": 0.06}, "definitions": {"work_of_separation_J_per_m2": "The energy to part the interface into two relaxed slabs, with the film still strained.", "shortest_distance_across_A": "The shortest distance between an atom of the substrate and one of the film.", "contact_potential_eV": "The film's work function less the substrate's, on the bare faces that join.", "standard_errors": "Rough allowances for tied endings, a field in a slab, charge in r²SCAN's bands or a semimetal's gap on the k-mesh. They aren't statistical, and leave out the method's own error."}, "search": ["the learned potential PET-MAD, with D3's dispersion, relaxed 30 placings of 3 pairs of endings, and has a work of separation of 2.79 J/m² for this one", "LaMg₂ ends, before relaxing and in one cell of its face, in Mg₂, La at 1.1 Å, Mg₂ at 2.2 Å", "Mo₂N ends, before relaxing and in one cell of its face, in Mo₂N, Mo₂N at 2.1 Å"], "other_endings": ["in the same DFT with LaMg₂ ending in La, Mg₂ at 1.1 Å, La at 2.2 Å, which ranks 0.05 J/m² behind: contact potential +0.73 eV and work of separation 2.63 J/m², with a bare work function of 2.94 eV for LaMg₂ and N–Mg nearest across (its joined cell's furthest atom, of La, moved 0.88 Å)", "in the same DFT with LaMg₂ ending in Mg, La at 1.1 Å, Mg₂ at 2.2 Å (the cut goes through a plane of Mg₂, and leaves it partly filled, with Mg), which ranks 0.05 J/m² behind: contact potential +0.44 eV and work of separation 2.69 J/m², with a bare work function of 3.23 eV for LaMg₂ and N–Mg nearest across (its joined cell's furthest atom, of La, moved 2.81 Å; less sure, for a rearranged joined cell and a slab that may have changed form)", "another pair of endings ties with the first, in this ranking or in the potential's alone, so its values could have come first"], "bonding": "shortest distance across 2.06 Å (N–Mg, the film's atom first); contacts within 1.17 times their covalent radii and 0.7 Å of both atoms' shortest: N–Mg 2.6 per nm² at 2.06 Å, N–La 2.6 per nm² at 2.76 Å, Mo–Mg 10.4 per nm² at 2.86–2.96 Å, Mo–La 5.2 per nm² at 3.12–3.16 Å", "structure": {"cell_A": [[6.193, 0.0, 0.0], [0.0, 6.193, 0.0], [0.0, 0.0, 38.4]], "symbols": "La Mg Mg La Mg Mg La Mg Mg La Mg Mg La Mg Mg La Mg Mg Mo N Mo Mo N Mo Mo N Mo Mo N Mo Mo N Mo Mo N Mo Mo N Mo Mo N Mo Mo N Mo Mo N Mo Mo N Mo Mo N Mo", "substrate_atoms": 18, "positions_from_the_learned_potential_A": [[3.1, 3.09, 7.67], [4.66, 6.19, 8.43], [1.53, 6.19, 8.44], [6.19, 3.09, 9.48], [3.1, 1.55, 10.63], [3.1, 4.64, 10.63], [6.19, 0.0, 11.71], [1.55, 3.1, 12.78], [4.65, 3.1, 12.78], [3.1, 0.0, 13.88], [6.19, 4.65, 14.95], [6.19, 1.54, 14.96], [3.09, 3.1, 15.89], [4.67, 6.17, 17.15], [1.54, 6.16, 17.09], [0.03, 3.12, 18.4], [3.04, 1.59, 18.93], [3.04, 4.58, 19.12], [0.05, 4.49, 30.49], [1.44, 6.17, 30.73], [6.1, 1.49, 30.39], [4.59, 6.11, 28.77], [6.07, 4.57, 28.54], [4.51, 3.05, 28.61], [6.12, 1.45, 26.83], [4.52, 6.08, 26.69], [6.13, 4.58, 26.51], [1.48, 6.13, 24.95], [6.19, 1.54, 24.8], [1.53, 3.06, 24.64], [6.14, 4.6, 22.8], [1.54, 6.17, 22.87], [6.12, 1.48, 22.71], [4.61, 0.0, 21.0], [6.09, 4.5, 20.69], [4.59, 3.06, 21.01], [3.14, 1.39, 30.49], [4.54, 3.08, 30.73], [3.0, 4.59, 30.39], [1.5, 3.02, 28.77], [2.97, 1.47, 28.54], [1.42, 6.14, 28.61], [3.02, 4.55, 26.83], [1.43, 2.98, 26.69], [3.03, 1.48, 26.51], [4.54, 3.0, 25.0], [3.09, 4.63, 24.78], [4.61, 6.17, 24.65], [3.09, 1.49, 22.99], [4.64, 3.11, 23.01], [3.03, 4.62, 22.68], [1.56, 3.02, 21.1], [3.03, 1.48, 20.97], [1.25, 6.06, 20.85]], "relaxed_positions_A": [[3.1, 3.09, 7.67], [4.66, 6.19, 8.43], [1.53, 6.19, 8.44], [6.19, 3.09, 9.48], [3.1, 1.55, 10.63], [3.1, 4.64, 10.63], [6.19, 0.0, 11.71], [1.55, 3.1, 12.78], [4.65, 3.1, 12.78], [3.1, 0.0, 13.88], [6.19, 4.65, 15.01], [6.19, 1.55, 15.02], [3.1, 3.11, 15.95], [4.66, 6.19, 17.19], [1.53, 6.19, 17.17], [0.04, 3.15, 18.49], [3.07, 1.6, 19.08], [3.06, 4.6, 19.22], [0.1, 4.5, 30.69], [1.49, 6.19, 30.93], [6.15, 1.51, 30.59], [4.64, 6.13, 28.97], [6.11, 4.58, 28.74], [4.56, 3.06, 28.81], [6.16, 1.46, 27.03], [4.57, 6.09, 26.89], [6.18, 4.59, 26.71], [1.52, 6.16, 25.13], [6.16, 1.49, 24.96], [1.55, 3.03, 24.81], [6.17, 4.58, 23.0], [1.55, 6.14, 23.06], [6.14, 1.5, 22.87], [4.61, -0.01, 21.17], [6.13, 4.54, 20.88], [4.59, 3.14, 21.14], [3.19, 1.4, 30.69], [4.58, 3.09, 30.93], [3.05, 4.6, 30.59], [1.54, 3.03, 28.97], [3.02, 1.49, 28.74], [1.46, 6.16, 28.81], [3.07, 4.56, 27.03], [1.48, 3.0, 26.89], [3.08, 1.49, 26.71], [4.57, 3.02, 25.17], [3.06, 4.59, 24.96], [4.6, 6.15, 24.82], [3.11, 1.48, 23.16], [4.67, 3.05, 23.17], [3.05, 4.65, 22.86], [1.59, 3.02, 21.24], [3.08, 1.49, 21.14], [1.31, 6.08, 21.04]], "largest_force_eV_per_A": 0.047}, "run_times": ["structure search with the learned potential PET-MAD and D3 (54 atoms): 143 s on 16 vCPUs (AMD EPYC).", "r²SCAN+rVV10 relaxation of a slab in our DFT code, 7 runs (18 to 54 atoms): 27 to 307 s each on 16 vCPUs (AMD EPYC, Intel Xeon).", "r²SCAN+rVV10 single point of a slab in our DFT code, 7 runs (18 to 54 atoms): 16 to 169 s each on 16 vCPUs (AMD EPYC, Intel Xeon)."]}